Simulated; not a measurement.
{"formula": "GdFeO3", "space_group": "Pnma", "property": "Mössbauer parameters", "of": {"nucleus": "155Gd"}, "method": {"name": "r²SCAN", "program": "dft", "known_error": "In our tests its isomer shifts missed 17 measured ones by 0.02 mm/s on average, of a range of 0.7."}, "notes": ["The parameters are for atoms at rest. Velocities are for the γ ray of 86.5 keV. They are calculated without the U, on the structure and in the magnetic order that r²SCAN+U gave. The coupling is eQVzz, for the ground level's tabulated quadrupole moment Q of +1270 mb (Stone, IAEA, INDC(NDS)-0833, 2021).", "The isomer shift is against a source in SmPd₃, from the density at the nucleus by a straight line that is fitted to the measured shifts of 17 sites. Thirteen of those sites are in closely related silicides, and none is in an oxide. In our tests on three metals, Vzz was 0.4 to 1.6 times the measured one.", "Spin–orbit coupling is left out, which can move the gradients at and beside Gd. In our tests it moved some heavy elements' by next to nothing, and Bi's in Bi₂Se₃ by over half.", "The gradients are those of the magnetic state, whose order, uneven filling of the orbitals or slight distortion can give a site a gradient or an asymmetry that the structure's symmetry forbids.", "The remaining notes are on the crystal's structure and ground state.", "In our tests on oxides, the gap in r²SCAN with a U missed measured ones by 0.5 eV on average, and was about as often too wide as too narrow.", "r²SCAN+U can choose the wrong magnetic order, or give one to a crystal that really has none."], "caution": "The crystal's structure or ground state is in some doubt; see the notes after the results.", "values": {"sites": {"Gd": {"isomer_shift_mm_per_s": 0.54, "quadrupole_coupling_mm_per_s": -6.22, "Vzz_1e21_V_per_m2": -14.1, "asymmetry": 0.22, "Vzz_axis": "at 69° to its shortest bond (to O)"}}}, "structure": {"cell": {"a": 5.619, "b": 7.684, "c": 5.347}, "sites": [["Gd", "4c", 0.0638, 0.25, 0.4831], ["Fe", "4a", 0, 0, 0], ["O", "4c", 0.4653, 0.25, 0.6039], ["O", "8d", 0.1987, 0.554, 0.6967]], "relaxed_in": "r²SCAN+U (U = 2.5 eV on Fe)", "starting_structure": "a measured one from the Crystallography Open Database"}, "measured": ["The measured isomer shift of its Fe atoms is 0.36 mm/s, against α-iron, at 293 K, by Mössbauer spectroscopy, on a powder (Scrimshire et al., Journal of Physics: Condensed Matter, 2018)."], "ground_state": {"method": "r²SCAN+U", "program": "dft", "energy_above_hull_meV_per_atom": 0, "magnetic_order": "antiferromagnetic", "kind_of_order_is_decided_in_this_method": false}, "notes_on_the_results": {"notes": ["No hyperfine field is given, since in our tests at Eu and Gd its contact part was 3 to 8 times the whole measured field.", "The remaining notes are on the crystal's structure and ground state.", "Learned potentials relaxed some other structures of this formula and put them higher, and DFT didn't calculate them, so one may still be lower.", "The magnetic order is undecided, since the lowest states are too close to rank with confidence."]}, "run_times": {"this_property": ["r²SCAN single point (20 atoms, 36 k-points, spin-polarised): 31 s on 4 vCPUs (AMD EPYC).", "r²SCAN single point (20 atoms, 180 k-points, spin-polarised): 36 s on 16 vCPUs (AMD EPYC).", "r²SCAN single point with electric field gradients (20 atoms, 180 k-points, spin-polarised): 77 s on 16 vCPUs (AMD EPYC).", "Together these used 32 vCPU-minutes."]}}